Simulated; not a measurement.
{"formula": "V4Mo3Ru", "space_group": "Pmmm", "property": "Bader charges", "method": {"name": "r²SCAN, with Bader's analysis of the density", "program": "our DFT code", "known_error": "In our tests on over 100 crystals, our DFT code's and VASP's mean charges of an element differed by 0.01 e in the median, and by about 0.3 e at most, in perchlorates, where our DFT code's match a calculation with all the electrons."}, "notes": ["Sites are numbered by element in the order of the structure's list, and are given only where an element's atoms differ by 0.05 e or more.", "A Bader charge is not an oxidation state: in a salt it's usually smaller, and in an alloy it also counts how the atoms share the space.", "Our own script averages the atoms' charges, and gives any maximum of the density on a bond between two like atoms of a non-metal or metalloid to those atoms.", "Electrons between the atoms, as in an electride, count as an atom's unless the density has a maximum there."], "structure": {"cell": {"a": 3.037, "b": 4.297, "c": 8.611}, "sites": [["V", "1a", 0, 0, 0], ["V", "1c", 0, 0, 0.5], ["V", "2r", 0, 0.5, 0.2525], ["Mo", "1f", 0.5, 0.5, 0], ["Mo", "2s", 0.5, 0, 0.2539], ["Ru", "1h", 0.5, 0.5, 0.5]], "relaxed_in": "r²SCAN", "starting_structure": "a calculated one from the Alexandria database"}, "values": {"mean_charges_e": {"V": 0.77, "Mo": -0.58, "Ru": -1.34}, "charges_of_unlike_sites_e": {"V1": 0.68, "V2": 0.87, "V3": 0.77, "Mo1": -0.66, "Mo2": -0.54}, "mean_basin_volumes_Å3": {"V": 10.3, "Mo": 17.4, "Ru": 18.7}}, "ground_state": {"method": "r²SCAN", "program": "our DFT code", "energy_above_hull_meV_per_atom": 3, "magnetic_order": "none"}, "run_times": {"this_property": ["Our DFT code, r²SCAN single point with Bader charges (8 atoms, 800 k-points): 40 s on 4 vCPUs (AMD EPYC)."]}}